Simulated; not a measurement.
{"formula": "C15H9NO6", "space_group": "P-1", "property": "spin–orbit splittings at the band edges", "method": {"name": "r²SCAN with spin–orbit coupling", "program": "dft", "known_error": "In our tests on 11 semiconductors with no atom heavier than tellurium, r²SCAN's split-off energies were typically 5% under the measured ones (in Carrier and Wei, arXiv:cond-mat/0403409), while its gaps are usually too narrow, and its spin splittings have had only one test against measurement (Sakano et al., arXiv:1205.3005)."}, "notes": ["The bands, and so the gap, were made self-consistent with spin–orbit coupling, with no atom moved.", "The crystal has an inversion, which with time reversal keeps every level twofold, so no band's spins are split.", "Coordinates of k are in the reciprocal axes of the conventional cell."], "caution": "The crystal's structure or ground state is in some doubt; see the notes after the results.", "structure": {"cell": {"a": 7.742, "b": 7.99, "c": 11.011, "alpha": 88.02, "beta": 67.29, "gamma": 70.08}, "sites": [["C", "2i", 0.1018, 0.012, 0.1677], ["C", "2i", 0.1155, 0.1487, 0.0886], ["C", "2i", 0.2074, 0.6481, 0.2608], ["C", "2i", 0.2242, 0.7914, 0.3111], ["C", "2i", 0.2327, 0.4815, 0.4348], ["C", "2i", 0.2328, 0.9431, 0.2322], ["C", "2i", 0.2459, 0.3176, 0.4835], ["C", "2i", 0.2393, 0.6247, 0.5005], ["C", "2i", 0.2369, 0.7896, 0.4402], ["C", "2i", 0.2554, 0.5977, 0.6232], ["C", "2i", 0.2635, 0.2951, 0.6044], ["C", "2i", 0.2607, 0.2246, 0.0702], ["C", "2i", 0.2656, 0.4374, 0.6753], ["C", "2i", 0.3786, 0.0156, 0.2143], ["C", "2i", 0.393, 0.1539, 0.1343], ["H", "2i", -0.0156, 0.9589, 0.1824], ["H", "2i", 0.0106, 0.2036, 0.0423], ["H", "2i", 0.1924, 0.6416, 0.1676], ["H", "2i", 0.2381, 0.211, 0.4302], ["H", "2i", 0.2625, 0.7058, 0.6753], ["H", "2i", 0.2764, 0.4173, 0.7705], ["H", "2i", 0.2717, 0.0515, 0.601], ["H", "2i", 0.3781, 0.3923, 0.9909], ["H", "2i", 0.4856, 0.9655, 0.2595], ["O", "2i", 0.2108, 0.4967, 0.3171], ["O", "2i", 0.2443, 0.9206, 0.493], ["O", "2i", 0.2644, 0.359, 0.9955], ["O", "2i", 0.2757, 0.1407, 0.6586], ["O", "2i", 0.3457, 0.835, 0.8201], ["O", "2i", 0.436, 0.6552, 0.9535], ["N", "2i", 0.4544, 0.7766, 0.8795]], "relaxed_in": "r²SCAN+rVV10", "starting_structure": "a measured one from the Crystallography Open Database"}, "values": {"r²SCAN_gap_without_the_coupling_eV": 1.84, "r²SCAN_gap_with_the_coupling_eV": 1.84, "valence_top_at": "zone-boundary point k = (0.5, 0.5, 0.5)", "conduction_bottom_at": "near k = (0.17, 0.42, 0.33)", "valence_spin_splitting_meV": 0, "valence_spin_splitting_coefficient_α_eV_Å": 0, "conduction_spin_splitting_meV": 0, "conduction_spin_splitting_coefficient_α_eV_Å": 0}, "ground_state": {"method": "r²SCAN+rVV10", "program": "dft", "energy_above_hull_meV_per_atom": 340, "magnetic_order": "none"}, "notes_on_the_results": {"notes": ["Without the coupling, neither edge is a threefold level that lies clear of the other bands, so no split-off energy is given.", "The remaining notes are on the crystal's structure and ground state.", "Its volume ends 6% smaller than in the measured structure from which it began. The calculation leaves out thermal and zero-point expansion.", "In our tests on crystals of molecules, so narrow a gap in r²SCAN+rVV10 was typically 25 to 40% narrower than HSE06's, which may itself be too narrow."]}, "run_times": {"this_property": ["r²SCAN single point, 2 runs (62 atoms): 15 s (18 k-points) and 39 s (75 k-points) on 16 vCPUs (Intel Xeon).", "r²SCAN single point with band energies, 2 runs (62 atoms, 18 k-points): 22 s (bands at 31 k-points) and 62 s (bands at 90 k-points) on 16 vCPUs (Intel Xeon).", "r²SCAN+SOC single point with band energies (62 atoms, 18 k-points, with a search for the band edges over many further k-points): 53 s on 16 vCPUs (Intel Xeon).", "Together these used 51 vCPU-minutes."]}}